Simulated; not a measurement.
{"formula": "Sc6MnGa5", "space_group": "Immm", "property": "electric field gradients and quadrupole couplings", "method": {"name": "r²SCAN", "program": "dft", "known_error": "In our tests on 74 crystals, none a known magnet or with a U, 83 quadrupole couplings lay typically 10% from the measured ones, but small ones can be far off, and in four salts with nearly degenerate d orbitals Fe's Mössbauer splittings were mostly 1.6 to 3 times too large."}, "notes": ["The gradients are for atoms at rest. Vzz is the tensor's principal value of largest size. A coupling is the size of eQVzz/h, for the isotope's tabulated quadrupole moment Q (Stone, IAEA, INDC(NDS)-0833, 2021). A site's number counts its element's sites in the structure's order.", "The gradients are those of the magnetic state, whose order, uneven filling of the orbitals or slight distortion can give a site a gradient or an asymmetry that the structure's symmetry forbids. Where it makes a site's atoms differ, the largest is given. An NQR line leaves out the hyperfine field of that order, which would split it.", "The remaining notes are on the crystal's structure and ground state.", "r²SCAN can give a metal moments that are too large, or that the real one lacks, and can choose the wrong order."], "caution": "Some of these results are doubtful; see the notes after them.", "structure": {"cell": {"a": 4.69, "b": 6.764, "c": 14.182}, "sites": [["Sc", "4g", 0, 0.2553, 0], ["Sc", "8l", 0, 0.2462, 0.3311], ["Mn", "2b", 0, 0.5, 0.5], ["Ga", "2c", 0.5, 0.5, 0], ["Ga", "4i", 0, 0, 0.1564], ["Ga", "4j", 0.5, 0, 0.3329]], "relaxed_in": "r²SCAN", "starting_structure": "a calculated one from the Alexandria database"}, "values": {"sites": {"Sc1": {"Vzz_1e21_V_per_m2": -0.07, "asymmetry": 0.41, "isotope": "45Sc", "quadrupole_coupling_size_MHz": 0.361, "highest_NQR_line_MHz": 0.076}, "Sc2": {"Vzz_1e21_V_per_m2": -0.76, "asymmetry": 0.16, "isotope": "45Sc", "quadrupole_coupling_size_MHz": 4.02, "highest_NQR_line_MHz": 0.86}, "Mn": {"Vzz_1e21_V_per_m2": 3.54, "asymmetry": 0.2, "isotope": "55Mn", "quadrupole_coupling_size_MHz": 28.2, "highest_NQR_line_MHz": 8.4}, "Ga1": {"Vzz_1e21_V_per_m2": -3.18, "asymmetry": 0.25, "Vzz_axis": "along b", "isotope": "69Ga", "quadrupole_coupling_size_MHz": 13.1, "highest_NQR_line_MHz": 6.63}, "Ga2": {"Vzz_1e21_V_per_m2": 1.39, "asymmetry": 0.62, "Vzz_axis": "along b", "isotope": "69Ga", "quadrupole_coupling_size_MHz": 5.74, "highest_NQR_line_MHz": 3.05}, "Ga3": {"Vzz_1e21_V_per_m2": 0.51, "asymmetry": 0.25, "Vzz_axis": "along c", "isotope": "69Ga", "quadrupole_coupling_size_MHz": 2.11, "highest_NQR_line_MHz": 1.07}}}, "ground_state": {"method": "r²SCAN", "program": "dft", "energy_above_hull_meV_per_atom": 65, "magnetic_order": "ferromagnetic"}, "notes_on_the_results": {"notes": ["By Löwdin's projections, Ga1's p orbital along the axis of Vzz holds 1.02 electrons, and the two across it 0.82 each on average; Ga2's p orbital along the axis of Vzz holds 0.83 electrons, and the two across it 0.93 each on average; Ga3's p orbital along the axis of Vzz holds 0.85 electrons, and the two across it 0.86 each on average. These counts move charge from anions to cations, so they compare only between sites with like neighbours, and to about 0.03 electron. In our tests an imbalance of under 0.2 electron followed the gradient poorly.", "At Sc1, Sc2 and Mn, a coarser mesh of k-points may change the gradient by up to a quarter, or by 0.04 × 10²¹ V/m² where it is small."]}, "run_times": {"this_property": ["r²SCAN single point with electric field gradients, 2 runs (12 atoms, spin-polarised): 39 s (432 k-points) and 73 s (960 k-points) on 16 vCPUs (AMD EPYC).", "r²SCAN single point (12 atoms, 576 k-points, spin-polarised): 55 s on 16 vCPUs (AMD EPYC).", "Together these used 45 vCPU-minutes."]}}